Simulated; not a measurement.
{"formula": "Pt2FeAl", "space_group": "I4/mmm", "property": "magnetocrystalline anisotropy and orbital moments", "method": {"name": "r²SCAN with spin–orbit coupling, in the projected form, by second variation, summed by tetrahedra", "program": "dft", "known_error": "On 20 ferromagnetic metals in our tests, given their measured structures and orders, it had the measured easy direction for 16 and the anisotropy constant within a factor of two for 10, but another order can reverse its sign. r²SCAN has no unique form for spins that can tilt. On 60 random magnets with small cells, in the DFT code but with smearing, older PAW data and coarser k-meshes, the spin–orbit part in its multicollinear form, which we trust less, differed from the projected form's by a median of 21%, and had the other sign for 6. In the projected form, second variation came within 10% of self-consistent runs for 56 of the 58 of those that had both."}, "notes": ["With so heavy an element, second variation can be a third off a self-consistent result.", "The anisotropy is for 0 K, and includes the dipolar energy. We haven't tested the orbital moments against measurements.", "The remaining notes are on the crystal's structure and ground state.", "r²SCAN puts the magnetic metals Cr, Fe and Co too low in energy beside many of their compounds, so one that has been made can seem unstable, most of all where that element is among its competing phases.", "r²SCAN can give a metal moments that are too large, or that the real one lacks, and can choose the wrong order."], "values": {"anisotropy_constant_MJ_per_m3": -7.36, "anisotropy_energy_meV_per_magnetic_atom": -2.6, "easy_plane_at_right_angles_to": "c", "direction_is_clear_of_the_k_point_error": true, "field_that_turns_it_out_of_the_plane_T": 26, "spin_magnetisation_T": 0.71, "orbital_moments_μB": {"spins along c": {"Pt": 0.037, "Fe": 0.052, "Al": -0.001}, "spins along a": {"Pt": 0.032, "Fe": 0.032, "Al": -0.002}}}, "structure": {"cell": {"a": 3.933, "c": 7.289}, "sites": [["Pt", "4d", 0, 0.5, 0.25], ["Fe", "2a", 0, 0, 0], ["Al", "2b", 0, 0, 0.5]], "relaxed_in": "r²SCAN", "starting_structure": "a calculated one from the Alexandria database"}, "ground_state": {"method": "r²SCAN", "program": "dft", "energy_above_hull_meV_per_atom": 38, "magnetic_order": "ferromagnetic"}, "notes_on_the_results": {"notes": ["Spin–orbit coupling is added to the collinear state by second variation. In r²SCAN the spin moments within atomic spheres are Pt 0.19, Fe 3.18, Al −0.05 μB.", "The spins lie in the plane at right angles to c. Along c they cost 2.59 meV per magnetic atom more, so K = −7.36 MJ/m³, to within about 0.11 from the k-points and how they are summed.", "In meV per magnetic atom, the energy along a less that along c is made of −2.58 from spin–orbit coupling in second variation with smearing, −0.01 from removing the smearing and +0.00 from the dipolar fields between the atoms (without a sample's shape). Half the change in each element's spin–orbit energy is Pt −2.96, Fe +0.51, Al +0.00. That splits what two elements cause together equally between them, and would add up to the first part if second order were exact.", "Orbital moments are means over a site's atoms, projected on orthogonalised (Löwdin) atomic orbitals, in second variation, and positive where parallel to the atom's spin.", "As a magnet it has no easy axis, and so no magnetic hardness.", "The dipolar part is summed over the spin density of the run without spin–orbit coupling. It leaves out each atom's field on itself, taking an atom to be all the points that lie nearest to it. With touching spheres as the atoms, it would be +0.01 meV per magnetic atom, in place of +0.00.", "In its projected form, r²SCAN sees the spin density only along the direction that is being tested, so a tilt of the spins away from that direction has no exchange field.", "The finest k-mesh has 23,328 points. The directions' energies are summed on it by tetrahedra, which have no smearing but converge more slowly with the k-mesh. The density, the spin and orbital moments and the elements' shares have a Gaussian smearing of 0.1 eV. The PAW data and the cutoff, of 627 eV, are the defaults of the DFT code."]}, "run_times": {"this_property": ["r²SCAN single point (4 atoms, 864 k-points, spin-polarised): 15 s on 4 vCPUs (Intel Xeon).", "NumPy and SciPy, dipolar sum over the spin density: 2 s on 4 vCPUs (Intel Xeon).", "r²SCAN single point with force-theorem magnetic anisotropy, continued from the converged state, 2 runs (4 atoms, 864 k-points, spin-polarised): 91 s (6,912-point k-mesh for the non-self-consistent bands) and 3.4 min (23,328-point k-mesh for the non-self-consistent bands) on 4 vCPUs (Intel Xeon).", "Together these used 21 vCPU-minutes."]}}